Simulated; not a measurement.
{"formula": "Tl3PbIn3Br8", "space_group": "R-3m", "property": "Bader charges", "method": {"name": "r²SCAN+rVV10, with Bader's analysis of the density", "program": "our DFT code", "known_error": "In our tests on over 100 crystals, our DFT code's and VASP's mean charges of an element differed by 0.01 e in the median, and by about 0.3 e at most, in perchlorates, where our DFT code's match a calculation with all the electrons."}, "notes": ["A Bader charge is not an oxidation state: in a salt it's usually smaller, and in an alloy it also counts how the atoms share the space.", "Our own script averages the atoms' charges, and gives any maximum of the density on a bond between two like atoms of a non-metal or metalloid to those atoms.", "The values leave out spin–orbit coupling.", "The remaining notes are on the crystal's structure and ground state.", "With spin–orbit coupling a gap in r²SCAN+rVV10 is usually too narrow, so it needn't be nearer the real one than the gap without."], "caution": "The crystal's structure or ground state is in some doubt; see the notes after the results.", "structure": {"cell": {"a": 9.26, "c": 22.836}, "sites": [["Tl", "9d", 0.5, 0, 0.5], ["Pb", "3a", 0, 0, 0], ["In", "9e", 0.5, 0, 0], ["Br", "6c", 0, 0, 0.2508], ["Br", "18h", 0.1555, 0.8445, 0.077]], "relaxed_in": "r²SCAN+rVV10", "starting_structure": "a calculated one from the Alexandria database"}, "values": {"mean_charges_e": {"Tl": 0.67, "Pb": 1.2, "In": 0.73, "Br": -0.67}, "mean_basin_volumes_Å3": {"Tl": 33.0, "Pb": 25.4, "In": 31.8, "Br": 39.5}}, "ground_state": {"method": "r²SCAN+rVV10", "program": "our DFT code", "energy_above_hull_meV_per_atom": 68, "magnetic_order": "none"}, "notes_on_the_results": {"notes": ["The basins leave out 5% of the cell, where the density is under 0.001 electrons per bohr³.", "The remaining notes are on the crystal's structure and ground state.", "Spin–orbit coupling narrows the gap in r²SCAN+rVV10 little, if at all. In our tests on such compounds of Pb, Bi or Po, that gap was typically 20 to 30% narrower than HSE06's, which may itself be too wide."]}, "run_times": {"this_property": ["Our DFT code, r²SCAN+rVV10 single point with Bader charges (15 atoms, 4×4×4 k-mesh): 46 s on 4 vCPUs (Intel Xeon)."]}}